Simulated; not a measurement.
{"formula": "BaCaPt2", "space_group": "P-6m2", "property": "plasma frequency and Fermi velocity", "method": {"name": "r²SCAN", "program": "The DFT code and BoltzTraP2 26.3.1", "known_error": "In our tests on 28 metals, its plasma frequencies missed the measured ones by 13% in the median and were mostly too high, most of all in the magnets Fe and FeSn, at 1.7 and 2.6 times the measured."}, "notes": ["BoltzTraP2 interpolated the bands from 2380 irreducible k-points. The sums over the Fermi surface are at 300 K, without spin–orbit coupling. The plasma frequency is Drude's, unscreened. All electrons are taken to have one mean free path λ, which isn't calculated. Correlations that make electrons heavier are left out."], "structure": {"cell": {"a": 4.811, "c": 5.467}, "sites": [["Ba", "1a", 0, 0, 0], ["Ca", "1d", "1/3", "2/3", 0.5], ["Pt", "2i", "2/3", "1/3", 0.2563]], "relaxed_in": "r²SCAN", "starting_structure": "a calculated one from the Open Quantum Materials Database"}, "values": {"plasma_frequency_eV": 1.93, "rms_fermi_velocity_1e5_m_per_s": 3.51, "resistivity_times_mean_free_path_1e-16_ohm_m2": 53.4, "lowest_plasma_frequency_eV": 1.8, "highest_plasma_frequency_eV": 2.17, "resistivity_times_mean_free_path_along_best_axis_1e-16_ohm_m2": 47.9, "resistivity_times_mean_free_path_along_worst_axis_1e-16_ohm_m2": 56.6}, "ground_state": {"method": "r²SCAN", "program": "dft", "energy_above_hull_meV_per_atom": 65, "magnetic_order": "none"}, "notes_on_the_results": {"notes": ["The plasma frequency is 1.80 eV in the ab plane and 2.17 along c, with a root mean square of 1.93. On their own k-mesh, these sums have 0.32 states per eV and atom at the Fermi level.", "The resistivity times λ is 56.6 × 10⁻¹⁶ Ω m² in the ab plane and 47.9 along c, with a harmonic mean of 53.4."]}, "run_times": {"this_property": ["r²SCAN single point with band energies, 7 runs (4 atoms, 448 k-points): from 18 s (bands at 70 k-points) to 59 s (bands at 320 k-points) on 4 vCPUs (Intel Xeon), summing to 3.7 min.", "r²SCAN single point with band energies, 2 runs (4 atoms, 448 k-points): 19 s (bands at 975 k-points) and 28 s (bands at 2,380 k-points) on 16 vCPUs (Intel Xeon).", "BoltzTraP2, band interpolation and Boltzmann transport, 5 runs (4 atoms, 2 bands): from 4 s (70 irreducible k-points) to 58 s (2,380 irreducible k-points) on 4 vCPUs (AMD EPYC), summing to 84 s.", "Together these used 33 vCPU-minutes."]}}